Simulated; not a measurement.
{"formula": "Mg2Rh3Zn", "space_group": "Cmmm", "property": "optical response and colour of a metal", "method": {"name": "r²SCAN", "program": "dft", "known_error": "In our tests on 21 metals, its reflectance near 633 nm missed the measured one by 4 percentage points in the median, but by 19 to 28 in copper, TiN and AuAl₂, and in an earlier test by 38 in VN."}, "notes": ["The spectrum is that of independent particles, without local fields or spin–orbit coupling. The free electrons' damping isn't calculated, but taken as 0.1 eV. The transitions between bands are smeared by 0.1 eV, and their lifetimes, which would smooth peaks and dips, are left out.", "A reflectance is a flat surface's at normal incidence, and the colour is that of its mirror reflection in daylight. They and ε are means over polarisations. The film is free-standing and has that mean ε, and the sunlight is AM1.5G. The sphere is far smaller than the wavelength, and a value for a range is a mean over photon energy.", "The lowest plasmon is taken as the first energy at which ε₁ rises through zero with an ε₂ under 2, or under 5 if that zero is sharp. The strongest peak of energy loss can lie far higher. Over 8 eV ε₁ often grazes zero, so the plasmon can be many eV wide, and another zero could have counted. Its energy hasn't been tested against measurement."], "values": {"unscreened_plasma_energy_of_free_electrons_eV": 6.55, "least_unscreened_plasma_energy_over_polarisations_eV": 6.27, "polarisation_of_plasmon_and_onset": "none, as they are those of the mean ε", "lowest_plasmon_eV": 15.57, "interband_onset_eV": null, "reflectance_percent": {"450 nm": 50, "550 nm": 50, "633 nm": 53, "650 nm": 55}, "permittivity_at_633_nm": {"ε1": -4.2, "ε2": 10}, "interband_ε2": {"0.5 eV": 54, "0.75 eV": 23, "1 eV": 15, "1.25 eV": 13, "1.5 eV": 11, "2 eV": 10, "3 eV": 10, "5 eV": 5.2}, "plasmonic_quality_−ε1/ε2_at_633_nm": 0.41, "colour_CIELAB": {"L*": 76, "a*": 2, "b*": 0, "C*": 2}, "sunlight_absorbed_by_an_opaque_piece_percent": 32, "daylight_through_a_10_nm_film_percent": 36, "width_of_hyperbolic_range_eV": 0.0, "absorption_of_a_small_sphere_in_water_um2_per_um3": {"400 to 700 nm": 24, "700 to 1350 nm": 5.3}, "mean_interband_ε2_from_800_to_2500_nm": 19}, "structure": {"cell": {"a": 4.298, "b": 12.919, "c": 3.07}, "sites": [["Mg", "4i", 0, 0.3325, 0], ["Rh", "2c", 0.5, 0, 0.5], ["Rh", "4j", 0, 0.1615, 0.5], ["Zn", "2a", 0, 0, 0]], "relaxed_in": "r²SCAN", "starting_structure": "a calculated one from the Alexandria database"}, "ground_state": {"method": "r²SCAN", "program": "dft", "energy_above_hull_meV_per_atom": 0, "magnetic_order": "none"}, "notes_on_the_results": {"notes": ["The free electrons' plasma energy is 6.55 eV (6.6 along a, 6.3 along b and 6.8 along c). The mean ε₁ first rises through zero at 4.70 eV, but with an ε₂ of 4.6 that is too damped to count as a plasmon. With such a loss a zero counts only if its width is under a fifth of its energy, and this one's width is 1.78 eV. The lowest zero that is sharp, or has little loss, is the plasmon at 15.57 eV.", "Up to 8 eV, the mean ε₂ of the transitions between bands has local peaks of 11 at 2.6 eV and 6.7 at 5.3 eV. It is already over 1 at 0.3 eV, the lowest energy that is looked at, so no onset is given. A clear window, in which it stays under 1 just above the plasmon, is looked for only where the plasmon lies under 5 eV.", "At 633 nm, depending on the polarisation, it reflects 52% along a, 52% along b and 55% along c, a contrast of 3 points.", "Between 0.5 and 5 eV, a small sphere of it in water absorbs with its most prominent peak at 4.52 eV, where its cross-section for each volume is 73 μm² per μm³ and ε is −1.2 + 5.1i for the polarisation that absorbs most. The sphere's plasmon needs ε₁ near −3.5 and a small ε₂.", "From 6.70 eV to 7.09 eV, ε₁ is negative for one polarisation and positive for another, and that is the widest of several such stretches. But to count as hyperbolic it has to be larger in size than ε₂ in both, and no such range is 0.05 eV wide. Within that stretch it comes nearest at 7.03 eV, where ε is 0.08 + 3.1i along a, 0.09 + 2.9i along b and −0.10 + 2.9i along c."]}, "run_times": {"this_property": ["r²SCAN single point with independent-particle optics (6 atoms, 672 k-points, 336-point k-mesh for the optics, 85 bands, k·p interpolation between the k-points): 61 s on 4 vCPUs (AMD EPYC)."]}}